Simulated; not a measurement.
{"property": "capture of carriers at a defect's level", "host": "α-quartz SiO₂", "formula": "SiO2", "space_group": "P3_221", "defect": "C on a site of O next to an interstitial Li", "symbol": "C_O–Li_i", "level": "(0/-1)", "series": ["Capture at the levels of C_O–Li_i in α-quartz SiO₂", "Capture at the (0/-1) level of C_O in α-quartz SiO₂, alone and with a neighbouring defect", "Capture at the (0/-1) level of Li_i in α-quartz SiO₂, alone and with a neighbouring defect"], "method": "Every value is calculated by DFT, and not measured, in our plane-wave PAW DFT code. Each is under its method's name: the screened hybrid HSE06; DD-r²SCAN, which is r²SCAN with a share of 1/ε∞ = 0.417 of unscreened exact exchange; the middle-range hybrid HISS; or plain r²SCAN, whose gap is too narrow. The cell has 144 sites, on r²SCAN's lattice, with one mean-value k-point and smooth cutoffs centred on 510 eV (HSE06 and HISS) and 540 eV (DD-r²SCAN and r²SCAN). Each charge's start came from a search of many sites, shapes and spins in r²SCAN and HSE06, on an earlier build. HSE06 relaxed those starts. To find two states that a downhill path joins, one charge's structure is then given the other charge and relaxed. Each method relaxed both states at those spins, and followed each along the line through the minima, with closed shells kept unpolarised. Lower electronic states were searched for at both minima's structures, and not at the other points. The points take a looser SCF tolerance than the default, which moved a test's energy by under 0.2 meV. Where the carrier leaves its orbital on the defect, the difference of the two curves is extended as a straight line. Levels have Kumagai and Oba's correction (Phys. Rev. B 89, 195205), and count from that method's own band edges. The ions beyond the cell are added, as a second vibration that a point charge displaces, to the relaxation energies, Huang–Rhys factors, light, barriers and cross-sections. Cross-sections follow Alkauskas, Yan and Van de Walle (Phys. Rev. B 90, 075202), on each method's anharmonic curves. All take HSE06's electron–phonon coupling with the bands within 26 meV of the edge, uncorrected for the cell's charge, and a point charge's Sommerfeld factor at HSE06's harmonic mean mass. That analysis is by our own code. There is no spin–orbit coupling, dispersion term, vibrational entropy or narrowing of the gap by vibrations.", "lab_check": {"result": "This kind missed most of the marks that were set before it was compared with measurements. Only its levels passed. The figures are HSE06's, mostly for Si, Ge and GaN, and no gate oxide or silicon nitride was checked.", "levels": "Passed in HSE06 and DD-r²SCAN, and missed in the other two. 55 of 57 were found, and missed by 0.13 eV on average (10% of the gap), and by up to 0.67. DD-r²SCAN's missed by 0.13, HISS's by 0.18 and r²SCAN's by 0.28. Differences within a host missed by 0.14 eV, which is 90% of their mean size, though those over 0.2 eV had the right sign in 93% of pairs. The only three in oxides (Ga₂O₃ and ZnO) were all about 0.4 eV too shallow (34 to 71% of their depth). HSE06's gaps of GaN and AlN are 8% too narrow, and the other hybrids' 5 to 16% too wide. Oxides' gaps may be further off.", "relaxation_energies": "Missed. 20 were too large by 0.17 eV on average (53% of the measured mean), as an offset and not a factor, and the other hybrids' were larger still. In GaN about 0.07 eV of that comes from how the measured ones are defined. Changes within a host were good to 28%, and those over 0.1 eV had the right sign in 96% of pairs. Ten phonon energies were 37% too low, largely as they leave out the ions beyond the cell.", "light": "Missed. All 16 energies were too low, by 0.45 eV on average (17%; DD-r²SCAN's missed by 12% and HISS's by 11%) and by up to 1.3 in ZnO, though changes over 0.2 eV within a host all had the right sign. Ten widths in GaN were within 11% on average, but their order was unreliable.", "cross_sections": "Missed badly. 30 of 44 got a value. The 16 that release under three times their relaxation energy were off by a median factor of 10, and by up to 10⁵. The other 14 were off by a median factor of about 6,000, and by up to 10¹⁰ or more, nearly all too low, as were all 7 at attractive centres.", "barriers": "Missed. The cross-sections' own had a value for only 11, which missed by 0.02 eV on average, or as much as their size. Of the 16 classical barriers on the curves, 8 were under 0.1 eV, and the rest were 0.12 to 2.3 eV. So a high barrier or a small cross-section here doesn't show that the real capture is slow."}, "known_error": "A random sample, of 69 levels of 25 defects, was repeated in HSE06 in a cell about twice as large, at one k-point. In gaps over 2 eV the levels moved by 0.3% of the gap on average, the relaxation energies by 1.5% of their mean and the barriers by 5% of theirs. In narrower gaps those were 1.3%, 7% and 27%, the last mostly in a few cases. Cross-sections typically moved under twofold, but at worst by over 10⁵ (in Ge). By the later, fuller set of those repeats, about one in nine distances between the minima, and one in seven Huang–Rhys factors, moved by 10% or more. Searching 26 crossings in all coordinates changed their barriers by about 20% of their mean, and lowered 5 by over 0.1 eV. In a small cell, VASP's HSE06 repeated 172 sums of the two relaxation energies to 0.3% of their mean in the wider gaps, and to 0.5% in the narrower. In one more it ended in another electronic state, and was 55% higher. A barrier that rests on an extended curve is rough. Searching 61 defects again, with three times the random moves, found a lower state at 7 of their 183 stable charges (4%).", "definitions": "Q is the mass-weighted distance along the straight line from the higher charge's minimum (x = 0) to the lower's (x = 1). A charge's relaxation energy is its energy at the other's structure above its own minimum. Its phonon energy is from the cell's curvature along Q about that minimum, and its Huang–Rhys factor counts the phonons in its relaxation. A barrier on the curves is the least classical energy at which the two states meet, with the carrier at its band's edge. Tunnelling or a crossing off the line can make a real activation energy far lower, and a repulsive centre's field adds to it. Marcus's is (released − λ)²/4λ, for the mean relaxation energy λ, where the two are within twofold. A capture is inverted if it releases more than the final charge's relaxation energy. Light's energies are vertical ones, between the level and that band's edge. They're given where they lie in the gap and both charges keep the carrier on the defect, and don't show that it glows. A width is at half height, for a Gaussian. It takes one vibration along the line for all those in the cell, and so is narrower than they would give wherever soft and stiff ones both take part. A cross-section is for direct capture by many phonons alone, into one final structure, and is the coefficient over √(3kT/m), with the density-of-states mass. It leaves out capture through excited or hydrogen-like states, other vibrations, Auger capture and light, so a real one can be far larger. The carrier is taken to be in its band, though many oxides trap holes by themselves. A host's atom between the sites, with an empty site beside it, has sometimes just swung aside by about 1 Å, with its bonds whole. A small v is a vacancy.", "notes_with_values_in_HSE06_unless_they_name_another_method": ["Some of these results are doubtful; see the notes after them."], "band_gap_eV": {"HSE06": 7.82, "DD-r²SCAN": 10.58, "HISS": 8.97, "r²SCAN": 6.61}, "level_above_valence_band_eV": {"HSE06": 4.33, "DD-r²SCAN": 6.21, "HISS": 5.15, "r²SCAN": 3.52}, "distance_between_the_minima_u½Å": {"HSE06": 1.92, "DD-r²SCAN": 2.01, "HISS": 2.02, "r²SCAN": 1.87}, "longest_move_of_an_atom_Å": {"HSE06": 0.14, "DD-r²SCAN": 0.15, "HISS": 0.15, "r²SCAN": 0.13}, "part_of_each_relaxation_energy_from_ions_beyond_the_cell_eV": 0.33, "states": [{"charge": 0, "net_spin_μB": 1, "structure_in_HSE06": "One Si lies between the sites, with 3 O at 1.60 to 1.66 Å and 1 C at 1.86 Å. One Li lies between the sites, with 4 O at 1.74 to 2.16 Å. One C lies 0.43 Å from a 2-fold site of O, with 3 Si at 1.83 to 1.86 Å. A 4-fold site of Si is empty, 1.32 Å from the Si, 2.17 Å from the Li and 3.18 Å from the C.", "relaxation_energy_eV": {"HSE06": 1.2, "DD-r²SCAN": 1.27, "HISS": 1.26, "r²SCAN": 1.16}, "phonon_energy_meV": {"HSE06": 43, "DD-r²SCAN": 43, "HISS": 42, "r²SCAN": 43}, "Huang_Rhys_factor": {"HSE06": 23.0, "DD-r²SCAN": 25.0, "HISS": 25.0, "r²SCAN": 22.0}}, {"charge": -1, "net_spin_μB": 0, "structure_in_HSE06": "One Si lies between the sites, with 3 O at 1.63 to 1.69 Å and 1 C at 1.77 Å. One Li lies between the sites, with 4 O at 1.73 to 2.21 Å. One C lies 0.43 Å from a 2-fold site of O, with 3 Si at 1.75 to 1.77 Å. A 4-fold site of Si is empty, 1.43 Å from the Si, 2.11 Å from the Li and 3.19 Å from the C.", "relaxation_energy_eV": {"HSE06": 1.23, "DD-r²SCAN": 1.29, "HISS": 1.28, "r²SCAN": 1.2}, "phonon_energy_meV": {"HSE06": 47, "DD-r²SCAN": 46, "HISS": 46, "r²SCAN": 47}, "Huang_Rhys_factor": {"HSE06": 22.0, "DD-r²SCAN": 23.0, "HISS": 23.0, "r²SCAN": 21.0}}], "electron_capture": {"reaction": "C_O–Li_i(0) + e⁻ → C_O–Li_i(-1)", "centre": "neutral", "energy_released_eV": {"HSE06": 3.49, "DD-r²SCAN": 4.37, "HISS": 3.83, "r²SCAN": 3.09}, "Marcus's_barrier_eV": {"HSE06": 1.07, "DD-r²SCAN": 1.86, "HISS": 1.28, "r²SCAN": 0.77}, "emitted_light_eV": {"HSE06": 2.26, "DD-r²SCAN": 3.08, "HISS": 2.54, "r²SCAN": 1.89}, "its_width_at_0_K_eV": {"HSE06": 0.67, "DD-r²SCAN": 0.68, "HISS": 0.67, "r²SCAN": 0.66}, "absorbed_light_that_frees_the_carrier_eV": {"HSE06": 4.69, "DD-r²SCAN": 5.64, "HISS": 5.09, "r²SCAN": 4.25}, "direct_multiphonon_cross_section_at_300_K_cm²": {"HSE06": 4.6e-24, "DD-r²SCAN": "under 1e-24", "HISS": "under 1e-24", "r²SCAN": 3.9e-22}, "in_HSE06": {"coupling_eV_per_u½Å": 0.0048, "coupling_taken_at": "C_O–Li_i(-1)", "Sommerfeld_factor_at_300_K": 1.0, "coefficient_at_300_K_cm³_per_s": 7.7e-17, "cross_section_cm²": {"150 K": 1.3e-24, "450 K": 2.8e-23}, "its_activation_energy_near_300_K_eV": 0.09}}, "hole_capture": {"reaction": "C_O–Li_i(-1) + h⁺ → C_O–Li_i(0)", "centre": "attractive", "energy_released_eV": {"HSE06": 4.33, "DD-r²SCAN": 6.21, "HISS": 5.15, "r²SCAN": 3.52}, "barrier_rests_on_an_extended_curve_in": "HSE06, DD-r²SCAN, HISS and r²SCAN", "barrier_on_the_curves_eV": {"DD-r²SCAN": "over 2.5", "HISS": "over 2.5"}, "Marcus's_barrier_eV": {"HSE06": 2.0, "DD-r²SCAN": "over 2.5", "HISS": "over 2.5", "r²SCAN": 1.16}, "emitted_light_eV": {"HSE06": 3.13, "DD-r²SCAN": 4.94, "HISS": 3.88, "r²SCAN": 2.36}, "its_width_at_0_K_eV": {"HSE06": 0.67, "DD-r²SCAN": 0.68, "HISS": 0.68, "r²SCAN": 0.65}, "absorbed_light_that_frees_the_carrier_eV": {"HSE06": 5.56, "DD-r²SCAN": 7.5, "HISS": 6.43, "r²SCAN": 4.72}, "doubts_on_the_cross_section": "In HSE06 the capture releases over three times its relaxation energy, where one vibration gives far too little, and other routes usually take over. An attractive centre often captures much faster through its hydrogen-like states.", "direct_multiphonon_cross_section_at_300_K_cm²": {"HSE06": "under 1e-24", "DD-r²SCAN": "under 1e-24", "HISS": "under 1e-24", "r²SCAN": 4.2e-23}, "in_HSE06": {"coupling_eV_per_u½Å": 0.0048, "coupling_taken_at": "C_O–Li_i(0)", "Sommerfeld_factor_at_300_K": 63.0}}, "agreement_between_methods": {"the_level_lies": {"in the gap's upper half": "HSE06, DD-r²SCAN, HISS and r²SCAN"}, "the_lower_barrier_on_the_curves_is": {"the electron's": "HSE06, DD-r²SCAN, HISS and r²SCAN"}, "the_electron's_capture_is": {"inverted": "HSE06, DD-r²SCAN, HISS and r²SCAN"}, "the_hole's_capture_is": {"inverted": "HSE06, DD-r²SCAN, HISS and r²SCAN"}, "range_of_λ_among_the_hybrids_as_percent_of_its_mean": 5}, "atoms_in_HSE06": {"orbital_that_takes_the_carrier": "By Löwdin's projections at x = 0.5 and one k-point, which can make like atoms differ, it has 74% on C1 (mostly p), and 0% on the half of the atoms that is furthest from the defect.", "bonds_and_near_distances_that_change_most_Å_from_0_to_-1": ["Si1–C1 1.861 → 1.767", "Si2–C1 1.829 → 1.752", "C1–Si3 1.830 → 1.757", "O6–Li1 2.159 → 2.214", "O3–Li1 1.984 → 1.932", "O5–Li1 2.139 → 2.180"], "columns": "atom | place at x = 0, in Å from the defect's middle | move to x = 1, in Å | moments at x = 0 and 1, in μB | Bader charges likewise", "nearest_atoms": ["Si1 | -0.67 -0.06 0.12 | -0.07 -0.04 0.06 | 0.07 0.00 | 3.25 3.22", "C1 | -1.65 -1.02 1.38 | 0.01 -0.02 0.00 | 0.65 0.00 | -2.22 -2.88", "O1 | -1.04 -0.67 -1.31 | 0.00 0.10 -0.03 | 0.02 0.00 | -1.67 -1.68", "O2 | -1.00 1.51 0.15 | 0.04 0.01 -0.03 | 0.01 0.00 | -1.67 -1.68", "O3 | 0.92 -0.28 0.51 | -0.01 0.01 -0.01 | 0.00 0.00 | -1.69 -1.70", "O4 | 1.18 1.12 -1.96 | 0.09 -0.02 -0.11 | 0.00 0.00 | -1.64 -1.64", "Si2 | -0.83 -1.73 2.85 | -0.03 0.03 -0.06 | 0.07 0.00 | 3.25 3.23", "Si3 | -3.38 -1.41 0.95 | 0.07 0.00 0.03 | 0.07 0.00 | 3.26 3.23", "O5 | 4.00 -0.53 -1.39 | -0.01 0.01 -0.02 | 0.00 0.00 | -1.69 -1.69", "O6 | 3.98 1.63 -0.10 | -0.01 0.00 -0.01 | 0.00 0.00 | -1.69 -1.69", "O7 | 3.04 2.50 -3.21 | 0.03 0.10 -0.03 | 0.00 0.00 | -1.69 -1.69"]}, "curves_in_HSE06": {"columns": "x | Q in u½Å | the cell's energy in eV above its own minimum, of C_O–Li_i(0) | of C_O–Li_i(-1). Brackets mark a point that the curve leaves out, as one charge's electrons are changing their state there or before it, and a dash one that wasn't obtained.", "points": ["-1.88 | -3.61 | 2.588 | 6.459", "-1.36 | -2.60 | 1.388 | 4.509", "-0.87 | -1.67 | 0.589 | 2.949", "-0.41 | -0.79 | 0.134 | 1.730", "0.00 | 0.00 | 0.000 | 0.898", "0.25 | 0.48 | 0.052 | 0.514", "0.50 | 0.96 | 0.211 | 0.232", "0.75 | 1.44 | 0.482 | 0.059", "1.00 | 1.92 | 0.868 | 0.000", "1.39 | 2.66 | 1.703 | 0.147", "1.78 | 3.41 | (2.809) | 0.609", "2.17 | 4.16 | (4.003) | 1.409", "2.57 | 4.94 | – | 2.609"]}, "host_crystal": {"primitive_cell_Å": ["4.9192 0.0000 0.0000", "-2.4596 4.2602 0.0000", "0.0000 0.0000 5.4160"], "supercell_matrix": [[-2, 1, 0], [-2, -3, 0], [2, 1, 2]], "nearest_image_Å": 13, "means_over_directions_in_r²SCAN": {"optical_permittivity": 2.4, "static_permittivity": 4.5, "mean_longitudinal_optical_phonon_meV": 124}, "masses_of_one_band_and_valley_in_HSE06": {"electron": {"density_of_states": 0.49, "harmonic_mean": 0.49}, "hole": {"density_of_states": 4.2, "harmonic_mean": 3.0}}}, "notes_on_the_results": {"notes_with_values_in_HSE06_unless_they_name_another_method": ["A level that involves a strongly relaxed state can depend on the cell. "]}, "run_times": ["HSE06 relaxation and search for lower electronic states in our DFT code, 3 runs (145 atoms): 17 to 23 s each on one H100.", "HSE06 in our DFT code: both charges' relaxations, the points of both curves, and the searches for lower electronic states (145 atoms): 116 s on one H100.", "HSE06 relaxation of the perfect supercell, and band edges in the primitive cell, in our DFT code (144 atoms): 15 s on one H200.", "HSE06 electron–phonon couplings with the band edges in our DFT code (145 atoms): 112 s on one H100.", "DD-r²SCAN in our DFT code: both charges' relaxations, the points of both curves, and the searches for lower electronic states (145 atoms): 182 s on one H100.", "DD-r²SCAN relaxation of the perfect supercell, and band edges in the primitive cell, in our DFT code (144 atoms): 14 s on one H200.", "HISS in our DFT code: both charges' relaxations, the points of both curves, and the searches for lower electronic states (145 atoms): 175 s on one H100.", "HISS relaxation of the perfect supercell, and band edges in the primitive cell, in our DFT code (144 atoms): 24 s on one H200.", "r²SCAN in our DFT code: both charges' relaxations, the points of both curves, and the searches for lower electronic states (145 atoms): 504 s on 32 vCPUs (AMD EPYC 9755).", "r²SCAN relaxation of the perfect supercell, and band edges in the primitive cell, in our DFT code (144 atoms): 10 s on 32 vCPUs (AMD EPYC)."]}